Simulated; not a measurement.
{"formula": "Ag2AuVS4", "space_group": "I-42m", "property": "lattice thermal conductivity", "of": {"temperature_K": 300}, "method": {"name": "harmonic phonons by finite displacements in r²SCAN", "program": "Our DFT code for the forces and phonopy 4.13 for the interpolation, with our own scripts for the force constants and sums", "known_error": "In our tests of r²SCAN, 11 of 136 crystals with a measured structure had an imaginary mode, and in 7 crystals whose lowest mode was at 20i to 73i cm⁻¹, VASP's lay within 9 cm⁻¹ of it."}, "notes": ["The electrons are smeared by 0.15 eV, which weakens any anomaly that comes from the Fermi surface.", "In a metal an imaginary mode can depend on the functional: in our test on a compound without moments, one of about 70i cm⁻¹ in r²SCAN was a real 75 in PBEsol.", "The k-points can move a metal's low modes far: in our tests a denser mesh raised one by half in one metal, and made a large imaginary one real in another.", "The values leave out spin–orbit coupling.", "The remaining notes are on the crystal's structure and ground state.", "r²SCAN puts Cu's and Ag's filled d levels too high, so such a compound's gap is typically 0.6 to 1.1 eV too narrow, and can close."], "structure": {"cell": {"a": 5.603, "c": 11.158}, "sites": [["Ag", "4d", 0, 0.5, 0.25], ["Au", "2a", 0, 0, 0], ["V", "2b", 0, 0, 0.5], ["S", "8i", 0.2255, 0.2255, 0.389]], "relaxed_in": "r²SCAN", "starting_structure": "a calculated one from the Alexandria database"}, "values": {"conductivity_W_per_m_K": null}, "ground_state": {"method": "r²SCAN", "program": "our DFT code", "energy_above_hull_meV_per_atom": 87, "magnetic_order": "none"}, "notes_on_the_results": {"notes": ["No conductivity was calculated, since the Boltzmann equation needs every phonon to be real.", "There are imaginary modes at 4 of the 4 wavevectors that were calculated. The lowest calculated mode is 16i cm⁻¹ at Γ. It has 65% of its kinetic energy on Au, 13% on Ag, 11% on S and 11% on V, and moves the atoms mostly along c. Au moves furthest. So the crystal, as calculated, would probably distort at 0 K, unless zero-point motion prevents it. Heat can make such a structure stable, which harmonic phonons can't show."]}, "run_times": {"this_property": ["Our DFT code, r²SCAN single point (8 atoms, 600 k-points): 31 s on 4 vCPUs (Intel Xeon).", "Our DFT code, r²SCAN single point, 69 runs: from 13 s (8 atoms, 600 k-points) to 4.4 min (16 atoms, 800 k-points) on 16 vCPUs, summing to 77 min.", "phonopy, phonon spectrum and thermal properties from given force constants (8 atoms): 2 s on 4 vCPUs (AMD EPYC).", "phonopy, phonon density of states from given force constants (8 atoms): 1 s on 4 vCPUs (AMD EPYC).", "Together these used 21 vCPU-hours."]}}